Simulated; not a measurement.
{"formula": "MoNiP2", "space_group": "P6_3/mmc", "property": "Seebeck coefficient against doping and temperature", "of": {"carriers": "electrons"}, "method": {"name": "Boltzmann equation at a constant relaxation time, on r²SCAN's bands with spin–orbit coupling", "program": "The DFT code and BoltzTraP2 26.3.1", "known_error": "In our tests on six undoped semimetals at 300 K, it had the wrong sign in four, and missed the measured coefficients by 9 to 177 μV/K. In later tests with the DFT code on ScAs and WSi₂, whose bands overlap by over 1 eV, it had the right signs, and missed their small coefficients by up to 7 μV/K. Our only test on a doped crystal whose bands overlap by over 0.1 eV in r²SCAN was Cu₃SbSe₄, which is really a semiconductor, and there it missed measured coefficients by up to 340 μV/K. Our checks add no k-points between the lines that a note describes, so a value can occasionally be off by several times what they show, above all where many bands cross near an edge, as in a supercell."}, "notes": ["Each mass is that of one parabolic band with as many electrons and the same conductivity or Seebeck coefficient. Those are of the electrons alone, and count the undoped crystal's own among them.", "The values without an axis are for grains of all orientations side by side.", "While one sign of carrier conducts, the coefficient depends on how the relaxation time changes with energy, and not on its length. The second set of values has scattering in proportion to the density of states, which in doped crystals missed measurements by more, nearly always falling short, and sometimes had the wrong sign. Among undoped semimetals it had the measured sign in CoSi, NbP, NbAs, TaAs and ScAs, but on r²SCAN's bands not in Fe₂VAl.", "Doping only moves the Fermi level in the static crystal's bands, which is crude at 10²¹ per cm³. Phonon drag and polarons are left out, and whether the crystal can be so doped or so heated isn't calculated."], "caution": "Some of these results are doubtful; see the notes after them.", "structure": {"cell": {"a": 3.331, "c": 11.133}, "sites": [["Mo", "2b", 0, 0, 0.25], ["Ni", "2a", 0, 0, 0], ["P", "4f", "1/3", "2/3", 0.112]], "relaxed_in": "r²SCAN", "starting_structure": "a calculated one from the Materials Project"}, "values": {"net_doping_per_cm3": [1e+18, 1e+19, 1e+20, 1e+21], "seebeck_coefficient_microvolt_per_K": {"300 K": [-1, -1, -1, -2], "600 K": [-3, -3, -4, -6], "900 K": [-5, -5, -5, -9]}, "seebeck_coefficient_with_scattering_by_density_of_states_microvolt_per_K": {"300 K": [6, 6, 6, 6], "600 K": [12, 12, 12, 12], "900 K": [15, 15, 15, 15]}, "seebeck_coefficient_by_axis_microvolt_per_K": {"a": {"300 K": [-5, -5, -5, -6], "600 K": [-12, -12, -13, -15], "900 K": [-19, -19, -19, -23]}, "c": {"300 K": [7, 7, 8, 7], "600 K": [13, 13, 13, 13], "900 K": [21, 21, 20, 19]}}, "conductivity_over_relaxation_time_1e18_per_ohm_m_s": {"300 K": [230, 230, 230, 230], "600 K": [230, 230, 230, 240], "900 K": [240, 240, 240, 240]}, "conductivity_over_relaxation_time_by_axis_1e18_per_ohm_m_s": {"a": {"300 K": [230, 230, 230, 230], "600 K": [230, 230, 230, 240], "900 K": [230, 230, 230, 240]}, "c": {"300 K": [240, 240, 240, 230], "600 K": [250, 240, 240, 230], "900 K": [250, 250, 250, 240]}}, "undoped_seebeck_coefficient_microvolt_per_K": {"300 K": -1, "600 K": -3, "900 K": -5}, "undoped_seebeck_coefficient_with_scattering_by_density_of_states_microvolt_per_K": {"300 K": 6, "600 K": 12, "900 K": 15}, "undoped_seebeck_coefficient_by_axis_microvolt_per_K": {"a": {"300 K": -5, "600 K": -12, "900 K": -19}, "c": {"300 K": 7, "600 K": 13, "900 K": 21}}, "undoped_conductivity_over_relaxation_time_1e18_per_ohm_m_s": {"300 K": 230, "600 K": 230, "900 K": 240}, "undoped_conductivity_over_relaxation_time_by_axis_1e18_per_ohm_m_s": {"a": {"300 K": 230, "600 K": 230, "900 K": 230}, "c": {"300 K": 240, "600 K": 250, "900 K": 250}}, "undoped_carriers_of_each_sign_per_cm3": {"300 K": 2e+21, "600 K": 2.1e+21, "900 K": 2.2e+21}, "fermi_level_above_the_conduction_band_bottom_eV": {"300 K": [0.36, 0.36, 0.37, 0.41], "600 K": [0.36, 0.36, 0.36, 0.41], "900 K": [0.35, 0.35, 0.36, 0.4]}, "conductivity_mass_in_electron_masses": {"300 K": [0.49, 0.49, 0.49, 0.55], "600 K": [0.51, 0.51, 0.51, 0.56], "900 K": [0.54, 0.54, 0.55, 0.59]}, "seebeck_mass_in_electron_masses": {"300 K": [1.3, 1.3, 1.3, 1.4], "600 K": [1.5, 1.5, 1.5, 1.6], "900 K": [1.6, 1.6, 1.6, 1.7]}, "highest_power_factor_over_relaxation_time_1e10_W_per_m_K2_s": {"300 K": null, "600 K": 0.89, "900 K": 2.1}, "doping_at_that_power_factor_per_cm3": {"300 K": null, "600 K": 1e+21, "900 K": 1e+21}, "seebeck_coefficient_at_that_power_factor_microvolt_per_K": {"300 K": null, "600 K": -6, "900 K": -9}, "overlap_of_these_bands_eV": 0.98}, "ground_state": {"method": "r²SCAN", "program": "dft", "energy_above_hull_meV_per_atom": 0, "magnetic_order": "none"}, "notes_on_the_results": {"notes": ["The undoped crystal's own electrons and holes change the coefficient by 10 μV/K or more up to 10²¹ per cm³ at 300 K, up to 10²¹ at 600 K and up to 10²¹ at 900 K, and the second set's often at heavier doping and lower temperature too. Those values hang on the overlap, and on giving electrons and holes the same relaxation time. r²SCAN can close a real gap. HSE06 gives these bands no gap.", "The bands have an overlap of 0.98 eV, against an overlap of 0.96 eV without spin–orbit coupling. A narrow gap or an overlap can change much with the method, and these results with it.", "Within 0.3 eV of their bottom, the conduction bands have minima at a point near k = (0.19, 0.18, 0) (6 valleys). Here k is in the reciprocal axes of the conventional cell. Valleys with a barrier of under 15 meV between them count as one. Where two bands cross, the interpolation can make the crossing look like a valley.", "The sums count the calculated bands' states within 1.2 eV of the band edges, with BoltzTraP2's limit on the Fermi function's argument (fd._FD_XMAX) set to 60. For the second set, our script finds the mean squared velocity at each energy in bins of 0.005 meV, on up to eight randomly shifted k-meshes.", "BoltzTraP2 interpolated the bands from 3,447 k-points that symmetry leaves distinct, and misses further points in and around the overlap by about 3 meV. The crystal's lattice planes lie up to 11.1 Å apart, so each k-point near a band edge was put on a line of 16 across the zone, at right angles to those planes. As a check, the sums were repeated with lines of half as many, and with a Fourier series that is smoother from one line to the next, and on a coarser mesh of the interpolated bands, each time with other random shifts. That changes the given tables of Seebeck coefficients and conductivities by 3% or less, with a coefficient's size taken as at least 86 μV/K and at most 500. Any that it changes by over 5%, or doesn't give, is null, as is an axis's coefficient wherever its conductivity is. So is any mass or power factor that rests on one, or itself changes by over 10%, or whose best doping isn't settled.", "If the real crystal has a gap, even HSE06 may leave it too narrow or closed, since the structure was relaxed without one, which can move the bonds that set it.", "The undoped values hang on the overlap, and the coefficient above all on the assumption that electrons and holes have the same relaxation time. At 300, 600 and 900 K the two sets disagree even in its sign, so the bands alone don't settle it.", "The highest power factor is sought among the dopings of 10¹⁷ to 10²¹ per cm³ that give the coefficient the carriers' own sign, and leave the Fermi level within 0.5 eV of the overlap. At 600 and 900 K it is still rising at one of those limits. At 600 and 900 K its coefficient is under 100 μV/K in size, so the carriers' own conduction of heat would leave a poor thermoelectric."]}, "run_times": {"this_property": ["r²SCAN+SOC single point with band energies, 4 runs (8 atoms, 588 k-points): from 10 s (bands at 48 k-points) to 35 s (bands at 252 k-points) on 16 vCPUs (AMD EPYC), summing to 98 s.", "r²SCAN+SOC single point with band energies, 11 runs (8 atoms, 588 k-points): from 68 s (bands at 245 k-points) to 4.4 min (bands at 244 k-points) on 4 vCPUs (Intel Xeon), summing to 27 min.", "BoltzTraP2, band interpolation and Boltzmann transport, 3 runs (8 atoms, 10 bands): from 7.0 min (3,447 irreducible k-points) to 7.3 min (2,919 irreducible k-points) on 16 vCPUs, summing to 22 min.", "BoltzTraP2, band interpolation and Boltzmann transport (8 atoms, 10 bands, 3,447 irreducible k-points): 4.0 min on 4 vCPUs (AMD EPYC).", "BoltzTraP2, band interpolation and search for valleys (8 atoms, 10 bands, 764 irreducible k-points): 60 s on 4 vCPUs (AMD EPYC).", "Together these used 8.4 vCPU-hours."]}}